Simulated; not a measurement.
{"formula": "Rb2SnBr2Cl2", "space_group": "I4/mmm", "property": "band gap", "method": {"name": "HSE06, without phonons or spin–orbit coupling, but for the values that name the coupling", "program": "dft", "known_error": "In our tests on 31 oxides and halides of Zn, Cd, Ga, In, Ge, Sn or Sb, HSE06's gap was nearly always narrower than the measured one, by 0.55 eV on average."}, "notes": ["The change that spin–orbit coupling makes to the gap is from HSE06 made self-consistent with it.", "If this is a halide perovskite, its gap with the coupling is far too narrow: in our tests by 0.5 eV with germanium, and in static cubic cells by 1.1 to 2.1 with tin and 1.5 with lead.", "Coordinates of k are in the reciprocal axes of the conventional cell."], "structure": {"cell": {"a": 5.456, "c": 17.214}, "sites": [["Rb", "4e", 0, 0, 0.3653], ["Sn", "2a", 0, 0, 0], ["Br", "4e", 0, 0, 0.1705], ["Cl", "4c", 0, 0.5, 0]], "relaxed_in": "r²SCAN+rVV10", "starting_structure": "a calculated one from the Open Quantum Materials Database"}, "values": {"band_gap_eV": 1.91, "gap_type": "direct", "valence_top_at": "zone-boundary point k = (0.5, 0.5, 0)", "conduction_bottom_at": "zone-boundary point k = (0.5, 0.5, 0)", "least_direct_gap_eV": 1.91, "band_gap_with_spin_orbit_eV": 1.72, "least_direct_gap_with_spin_orbit_eV": 1.72}, "ground_state": {"method": "r²SCAN+rVV10", "program": "dft", "energy_above_hull_meV_per_atom": 54, "band_gap_eV": 1.54, "band_gap_with_spin_orbit_eV": 1.36, "magnetic_order": "none"}, "run_times": {"this_property": ["HSE06 single point with band energies, 2 runs (7 atoms): 8 s (3×3×3 k-mesh, bands at 1 k-point) and 13 s (75 k-points, bands at 2 k-points) on 16 vCPUs (Intel Xeon).", "HSE06+SOC single point with band energies (7 atoms, 3×3×3 k-mesh, bands at 1 k-point): 56 s on 16 vCPUs (Intel Xeon).", "Together these used 21 vCPU-minutes."]}}